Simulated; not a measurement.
{"formula": "ScZrMnSi2", "space_group": "C2/m", "property": "orbital make-up of the electronic states", "method": {"name": "r²SCAN, with Löwdin's projections of the states", "program": "our DFT code", "known_error": "In our tests on 61 crystals, our DFT code and VASP agreed within 0.05 eV on a centre and 1 point on a share nine times in ten, but another choice of orbitals often changes a share by 10 to 60% of itself, and typically moves a centre by 0.1 eV, or by 0.3 for an early metal's d and 0.7 for a metal's p."}, "notes": ["Our DFT code projects the states on free atoms' orbitals, made orthogonal by Löwdin's method, and our own script averages over energy, so counts and shares are approximate.", "A shell's centre is the mean energy of the middle 80% of its filled states, over all its element's atoms, and its marks are the means around their 10% and 90% points. Its count includes its share of the bonds, so a formally empty shell has one too.", "Energies are from the Fermi level, and states are counted down to −12 eV, or −17 for Sc 3d, Zr 4d and Si 3p. A shell may have gaps between its marks, so its centre is a mean and needn't be a level. Weight in a distant band can pull a mark far out, and the centre too.", "Densities of states are of both spins, and are converged to about 5%, except beside narrow peaks and in dips. Those at the Fermi level are averaged over about 0.1 eV, so beside a steep edge they take in its tail.", "The rest of the states lies in shells that aren't named, such as most elements' outer s, or in no orbital, as between the atoms. Most metals' empty p shells aren't projected on, so their neighbours' counts and shares take in part of that weight.", "The d shell of Sc is wide enough to take in part of the neighbours' states, so its weight in the filled states and at the Fermi level can be too high.", "The remaining notes are on the crystal's structure and ground state.", "r²SCAN can give a metal moments that are too large, or that the real one lacks, and can choose the wrong order."], "values": {"filled_shells": {"Sc 3d": {"electrons_per_atom": 1.9, "centre_eV": -2.18, "lower_mark_eV": -6.2, "upper_mark_eV": -0.4}, "Zr 4d": {"electrons_per_atom": 3.2, "centre_eV": -1.95, "lower_mark_eV": -5.6, "upper_mark_eV": -0.4}, "Mn 3d": {"electrons_per_atom": 5.8, "centre_eV": -2.79, "lower_mark_eV": -4.4, "upper_mark_eV": -0.9}, "Si 3p": {"electrons_per_atom": 3.2, "centre_eV": -3.32, "lower_mark_eV": -6.1, "upper_mark_eV": -1.4}}, "states_at_the_fermi_level_per_eV_per_atom": 0.38, "mean_states_per_eV_per_atom_in_ranges_from_the_fermi_level": {"−1.5 to 0 eV": 0.59, "−0.3 to 0 eV": 0.34, "0 to 0.3 eV": 0.55, "0 to 1.5 eV": 0.68}, "shares_at_the_fermi_level_percent": {"Zr 4d": 34, "Mn 3d": 25, "Sc 3d": 22, "Si 3p": 9, "the rest": 10}, "states_at_the_fermi_level_per_eV_per_atom_of_its_element": {"Sc 3d": 0.42, "Zr 4d": 0.65, "Mn 3d": 0.48, "Si 3p": 0.086}}, "structure": {"cell": {"a": 10.169, "b": 3.93, "c": 9.555, "beta": 118.01}, "sites": [["Sc", "4i", 0.0093, 0, 0.1787], ["Zr", "4i", 0.1883, 0, 0.6063], ["Mn", "4i", 0.2793, 0, 0.1327], ["Si", "4i", 0.3666, 0, 0.9347], ["Si", "4i", 0.4816, 0, 0.6169]], "relaxed_in": "r²SCAN", "starting_structure": "a calculated one from the Open Quantum Materials Database"}, "ground_state": {"method": "r²SCAN", "program": "our DFT code", "energy_above_hull_meV_per_atom": 20, "magnetic_order": "antiferromagnetic"}, "notes_on_the_results": {"notes": ["Within 1.5 eV of the Fermi level the density of states, per eV and atom and averaged over about 0.1 eV, is highest (0.96) at +0.90 eV. Within 1.5 eV of the Fermi level it is lowest (0.28) at −0.10 eV."]}, "run_times": {"this_property": ["Our DFT code, r²SCAN single point with density of states (10 atoms, 10×10×10 k-mesh, 18×18×18 k-mesh for the density of states, spin-polarised): 7.0 min on 16 vCPUs (AMD EPYC)."]}}